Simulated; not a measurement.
{"material": "amorphous SiO₂/largely crystalline HfO₂ with an oxide layer of 75% Yb and 25% In", "family": "dipole layers between amorphous silica and largely crystalline hafnia", "design": {"dopant": "Yb", "codopant": "In", "share": 25}, "added_cations_1e14_per_cm2": {"In": 1.81, "Yb": 5.44}, "method": "Learned potentials made this structure. NEP89 quenched the two films, and PET-MAD relaxed them, and then, with every mass set to 25 u, melted the middle of the stack at 5000 K, held it at 3200 K for 4.5 ps, cooled it to 1400 K in 9 ps and then to 100 K, and relaxed it. r²SCAN in VASP at 420 eV (PAW, Γ point, dipole correction) then relaxed it for up to 12 steps, towards 0.12 eV/Å. Atoms tagged 0 stayed where the potentials put them, and those tagged 2 moved as one body. A threshold shift is the vacuum step of a blank, which is the same stack with a layer of HfO₂, less this stack's. The learned potential is poor for open 4f shells, so it melted Lu in place of Yb, and only the DFT relaxation tells the two apart. There Yb is trivalent, with its 4f electrons held in the core, so their levels are left out of the gap. Our DFT code has no PAW file of Eu, Gd or Yb with 4f in the core, so VASP calculated these cells. The undoped ones are our DFT code's.", "check_against_measurements": "This method missed its check: for six elements, differences between mean shifts were 0.32 V off, where 0.25 was allowed and predicting no change gives 0.44. That supports a large change's direction, and not its size. The other quantities are unchecked. No measured shift was compared for In. No measured shift was compared for Yb.", "limits": "There is no silicon channel, gate metal or fixed charge, and the layer was put at the interface by hand. The potentials have no explicit long-range electrostatics. PET-MAD's energies favour large dipoles more than r²SCAN's do, so it probably exaggerates differences between layers. The slab's free faces can set its gap. The melt's height is fixed by an assumed volume for each oxide, which the added thickness mostly repeats.", "note": "This is one small glass. Its step scatters from glass to glass by 0.6 to 1.2 V, depending on the layer, so only the mean of many is a prediction. A state's shares are of its weight inside VASP's PAW spheres, and another division would give other shares.", "zero_of_the_shifts": "The blank only adds HfO₂ to HfO₂, which should shift nothing, yet its vacuum step lies 0.26 ± 0.05 V from that of the stack with no layer, for an unknown cause. So the zero of these shifts is unsure by about that much, and those from the blank were mostly more negative than the measured ones. This layer's mean shift is negative from the blank and positive from the stack with no layer, so the calculation doesn't show which way it moves a threshold.", "threshold_shift_of_all_cells_V": {"mean": -0.165, "standard_error": 0.072, "cells": 125, "mean_from_the_stack_with_no_layer": 0.103}, "r2SCAN": {"vacuum_step_hafnia_less_silica_eV": -0.463, "slab_gap_eV": 3.615, "highest_filled_state_shares": {"O": 0.95, "Si": 0.0, "Hf": 0.05, "In": 0.0, "Yb": 0.0}, "lowest_empty_state_shares": {"O": 0.41, "Si": 0.23, "Hf": 0.05, "In": 0.08, "Yb": 0.22}, "threshold_shift_V": -1.03, "largest_force_left_eV_per_angstrom": 0.465, "dopants": {"In": {"effective_coordination_number": 4.46, "oxygen_bond_angstrom": 2.133, "share_of_its_oxygens_on_Si": 0.25, "share_of_its_oxygens_on_Hf": 0.5}, "Yb": {"effective_coordination_number": 5.08, "oxygen_bond_angstrom": 2.186, "share_of_its_oxygens_on_Si": 0.43, "share_of_its_oxygens_on_Hf": 0.54}}, "Si_O_Si_bridges": 43, "oxygens_on_one_Si": 10, "O_O_bonds": 0}, "HSE06_on_that_structure": {"slab_gap_eV": 4.626}, "structure_from_the_learned_potentials": {"cell_angstrom": [10.5, 10.5, 29.0], "elements": "O Si Si O O Si Si O O Si O O Si O O O O O Si O O O O O O O O O Si O O Si O O O Si Si O O O Si O O O Si O O Si O O Si Si Si O Si O O O O Si O O Si Si Si O Si Si O O O O Hf Hf O Hf Hf O O O Hf Hf O O O O O O O O O O Hf O O O Hf Hf Hf O O O O O O Hf O Hf O O O O O O O O O Hf Hf Hf O O O Hf O O O Hf O O Hf Hf Hf O O Hf O O Hf O O Hf O Hf In O O O Yb O Yb O O O O Yb Yb In Yb O Yb O O O", "tags": "10001011111010010011000010101010111011110000100001011100011010100010011012111211221212221212222112122111222112121122222121111112121121222211112211111111111111111111", "positions_angstrom": [[9.992, 10.458, 10.092], [2.773, 7.508, 6.12], [5.548, 6.995, 6.924], [3.584, 1.217, 7.866], [1.479, 1.65, 12.571], [3.217, 6.475, 8.631], [10.496, 4.896, 10.584], [0.606, 3.988, 13.568], [5.138, 9.975, 9.468], [6.248, 10.024, 10.69], [8.609, 2.415, 9.188], [2.497, 7.604, 7.72], [0.664, 0.684, 13.62], [8.548, 8.969, 5.962], [0.393, 4.509, 6.699], [7.78, 9.45, 11.457], [6.854, 7.806, 7.436], [10.115, 5.268, 9.062], [4.043, 0.774, 9.359], [2.921, 0.357, 10.411], [9.142, 8.653, 8.533], [6.147, 5.694, 6.163], [2.276, 0.732, 5.733], [8.913, 0.657, 7.5], [1.082, 3.728, 10.892], [10.33, 0.14, 5.355], [9.918, 10.439, 12.792], [8.212, 4.478, 7.406], [9.047, 0.117, 11.403], [4.796, 1.503, 5.583], [5.444, 5.848, 15.559], [2.027, 4.667, 6.653], [2.866, 6.695, 10.171], [1.761, 10.111, 14.096], [4.817, 2.123, 9.863], [0.05, 9.358, 8.953], [5.417, 3.609, 9.676], [5.083, 8.149, 14.179], [5.394, 9.889, 12.03], [2.158, 8.26, 12.115], [6.69, 4.342, 6.864], [7.545, 0.778, 5.239], [4.416, 7.71, 5.968], [2.776, 3.269, 6.243], [4.387, 6.748, 14.567], [5.593, 3.934, 8.006], [2.401, 5.958, 5.685], [9.656, 5.201, 7.515], [9.346, 6.672, 6.904], [8.526, 1.695, 11.72], [8.824, 0.057, 5.968], [1.53, 3.3, 12.415], [1.601, 7.4, 10.917], [0.881, 8.311, 9.802], [1.202, 10.078, 6.06], [2.55, 5.073, 8.141], [4.798, 6.534, 8.285], [0.495, 6.242, 11.341], [4.594, 4.608, 10.682], [6.364, 1.635, 5.996], [6.821, 3.58, 10.475], [6.475, 1.238, 7.578], [8.274, 2.973, 10.682], [3.366, 1.736, 6.35], [7.773, 1.135, 8.562], [0.888, 9.844, 7.651], [4.43, 4.514, 12.351], [8.456, 7.984, 7.228], [6.737, 3.186, 5.751], [4.262, 5.956, 13.103], [7.261, 0.521, 9.916], [1.851, 8.677, 5.467], [4.584, 8.51, 19.666], [4.568, 2.08, 23.335], [10.175, 8.09, 16.062], [7.951, 3.671, 19.436], [2.908, 6.042, 18.473], [2.816, 0.931, 23.759], [0.964, 10.109, 17.988], [0.272, 2.279, 18.14], [2.814, 9.997, 22.232], [6.32, 9.996, 22.23], [1.523, 7.508, 17.762], [4.567, 3.333, 21.753], [8.059, 6.982, 17.186], [6.319, 8.623, 23.7], [9.817, 8.622, 23.711], [8.078, 8.585, 21.748], [6.268, 9.237, 16.857], [2.815, 6.184, 23.76], [6.295, 9.528, 20.121], [4.567, 0.608, 21.944], [9.815, 4.742, 22.236], [8.067, 5.861, 21.94], [6.318, 0.931, 23.758], [2.97, 7.003, 15.3], [1.142, 8.644, 19.541], [4.567, 7.33, 23.332], [9.527, 0.607, 18.431], [1.059, 8.584, 21.748], [8.069, 3.335, 21.751], [9.9, 7.317, 19.305], [4.411, 7.407, 17.964], [7.77, 9.633, 14.482], [1.066, 0.612, 21.943], [2.814, 4.744, 22.238], [4.566, 5.858, 21.945], [2.466, 1.046, 17.905], [6.247, 4.253, 20.184], [6.318, 3.372, 23.706], [2.791, 4.641, 20.07], [8.069, 0.611, 21.94], [2.509, 2.15, 19.573], [2.801, 7.304, 20.007], [1.066, 3.333, 21.756], [2.813, 8.624, 23.7], [6.317, 6.183, 23.759], [8.069, 2.078, 23.334], [6.317, 4.744, 22.235], [8.006, 8.176, 19.727], [4.568, 8.583, 21.748], [4.494, 4.805, 18.037], [2.408, 2.377, 16.463], [8.219, 8.934, 16.327], [2.956, 9.805, 19.86], [9.996, 9.916, 20.142], [8.154, 3.408, 14.542], [8.068, 7.33, 23.331], [1.148, 4.984, 18.052], [9.813, 3.37, 23.71], [5.244, 0.338, 16.612], [6.103, 6.089, 17.604], [1.064, 7.331, 23.333], [9.741, 4.406, 20.058], [9.814, 6.179, 23.76], [9.817, 9.992, 22.234], [9.817, 0.927, 23.761], [1.064, 5.859, 21.944], [10.154, 6.528, 17.344], [8.101, 1.786, 19.123], [7.249, 4.402, 17.669], [1.058, 3.582, 19.553], [2.817, 3.373, 23.711], [1.066, 2.077, 23.338], [9.283, 5.05, 13.945], [8.401, 9.406, 18.293], [8.106, 6.61, 13.592], [5.597, 3.746, 13.123], [6.933, 8.252, 13.224], [10.461, 1.575, 14.762], [1.869, 8.695, 15.886], [6.446, 6.995, 19.448], [8.845, 0.454, 16.512], [3.064, 3.674, 12.61], [4.623, 1.4, 18.165], [4.458, 3.203, 19.515], [8.268, 1.259, 14.654], [0.712, 3.285, 15.926], [6.199, 3.764, 15.073], [10.134, 5.035, 15.916], [3.18, 10.002, 12.284], [9.137, 4.246, 11.251], [6.163, 1.629, 15.404], [3.369, 10.154, 16.561]]}, "structure_after_r2SCAN": {"cell_angstrom": [10.5, 10.5, 29.0], "elements": "O Si Si O O Si Si O O Si O O Si O O O O O Si O O O O O O O O O Si O O Si O O O Si Si O O O Si O O O Si O O Si O O Si Si Si O Si O O O O Si O O Si Si Si O Si Si O O O O Hf Hf O Hf Hf O O O Hf Hf O O O O O O O O O O Hf O O O Hf Hf Hf O O O O O O Hf O Hf O O O O O O O O O Hf Hf Hf O O O Hf O O O Hf O O Hf Hf Hf O O Hf O O Hf O O Hf O Hf In O O O Yb O Yb O O O O Yb Yb In Yb O Yb O O O", "tags": "10001011111010010011000010101010111011110000100001011100011010100010011012111211221212221212222112122111222112121122222121111112121121222211112211111111111111111111", "positions_angstrom": [[9.993, 10.485, 10.029], [2.773, 7.508, 6.12], [5.548, 6.995, 6.924], [3.584, 1.217, 7.866], [1.246, 1.62, 12.229], [3.217, 6.475, 8.631], [10.492, 4.862, 10.552], [0.588, 4.021, 13.341], [5.228, 9.906, 9.251], [6.287, 9.869, 10.502], [8.583, 2.407, 9.208], [2.497, 7.604, 7.72], [0.56, 0.685, 13.366], [8.548, 8.969, 5.962], [0.393, 4.509, 6.699], [7.772, 9.234, 11.26], [6.854, 7.806, 7.436], [10.115, 5.268, 9.062], [4.085, 0.682, 9.328], [3.068, 0.157, 10.432], [9.142, 8.653, 8.533], [6.147, 5.694, 6.163], [2.276, 0.732, 5.733], [8.913, 0.657, 7.5], [1.13, 3.74, 10.708], [10.33, 0.14, 5.355], [9.796, 10.313, 12.675], [8.212, 4.478, 7.406], [8.953, 0.003, 11.276], [4.796, 1.503, 5.583], [5.393, 6.062, 15.117], [2.027, 4.667, 6.653], [2.841, 6.702, 10.167], [1.692, 10.174, 13.887], [4.904, 2.014, 9.833], [0.05, 9.358, 8.953], [5.406, 3.54, 9.644], [4.585, 8.247, 13.743], [5.439, 9.746, 11.828], [2.01, 8.165, 12.171], [6.69, 4.342, 6.864], [7.545, 0.778, 5.239], [4.416, 7.71, 5.968], [2.776, 3.269, 6.243], [4.12, 6.753, 14.255], [5.593, 3.934, 8.006], [2.401, 5.958, 5.685], [9.656, 5.201, 7.515], [9.346, 6.672, 6.904], [8.426, 1.6, 11.707], [8.824, 0.057, 5.968], [1.49, 3.235, 12.231], [1.54, 7.352, 10.914], [0.848, 8.282, 9.796], [1.202, 10.078, 6.06], [2.55, 5.073, 8.141], [4.798, 6.534, 8.285], [0.43, 6.206, 11.33], [4.498, 4.526, 10.561], [6.364, 1.635, 5.996], [6.801, 3.597, 10.474], [6.475, 1.238, 7.578], [8.226, 2.935, 10.707], [3.366, 1.736, 6.35], [7.773, 1.135, 8.562], [0.888, 9.844, 7.651], [4.318, 4.438, 12.226], [8.456, 7.984, 7.228], [6.737, 3.186, 5.751], [4.003, 5.913, 12.837], [7.332, 0.442, 9.893], [1.851, 8.677, 5.467], [4.513, 8.511, 19.084], [4.522, 2.114, 22.711], [10.029, 7.97, 15.658], [7.9, 3.675, 18.8], [2.834, 6.043, 17.908], [2.77, 0.966, 23.135], [0.943, 10.061, 17.337], [0.237, 2.253, 17.62], [2.768, 10.032, 21.608], [6.274, 10.03, 21.606], [1.381, 7.458, 17.335], [4.521, 3.367, 21.129], [7.98, 6.969, 17.055], [6.273, 8.657, 23.076], [9.772, 8.656, 23.087], [8.032, 8.619, 21.125], [6.198, 9.032, 16.508], [2.769, 6.218, 23.136], [6.233, 9.54, 19.522], [4.521, 0.642, 21.32], [9.769, 4.776, 21.612], [8.021, 5.895, 21.316], [6.272, 0.965, 23.134], [2.756, 6.846, 15.101], [1.076, 8.659, 19.018], [4.521, 7.365, 22.708], [9.5, 0.605, 17.867], [1.013, 8.619, 21.125], [8.024, 3.369, 21.128], [9.839, 7.372, 18.909], [4.274, 7.408, 17.389], [7.477, 9.567, 14.153], [1.02, 0.646, 21.319], [2.768, 4.778, 21.614], [4.52, 5.892, 21.322], [2.465, 0.988, 17.383], [6.22, 4.285, 19.554], [6.273, 3.407, 23.082], [2.747, 4.644, 19.478], [8.023, 0.646, 21.316], [2.484, 2.159, 18.999], [2.759, 7.316, 19.449], [1.02, 3.368, 21.132], [2.767, 8.658, 23.076], [6.271, 6.217, 23.135], [8.023, 2.112, 22.71], [6.271, 4.779, 21.611], [7.842, 8.101, 19.14], [4.522, 8.617, 21.125], [4.424, 4.8, 17.442], [2.409, 2.33, 15.974], [8.168, 8.874, 15.919], [2.868, 9.836, 19.284], [10.063, 10.06, 19.547], [8.014, 3.348, 14.192], [8.023, 7.365, 22.707], [1.136, 4.919, 17.475], [9.767, 3.405, 23.086], [5.251, 0.197, 16.206], [5.956, 6.174, 17.137], [1.018, 7.366, 22.709], [9.681, 4.439, 19.39], [9.768, 6.213, 23.137], [9.771, 10.027, 21.61], [9.771, 0.962, 23.137], [1.019, 5.893, 21.321], [10.062, 6.475, 17.001], [8.044, 1.809, 18.453], [7.072, 4.377, 17.025], [1.031, 3.555, 18.998], [2.771, 3.407, 23.087], [1.02, 2.112, 22.714], [9.14, 5.012, 13.674], [8.367, 9.417, 17.844], [8.003, 6.627, 13.347], [5.532, 3.807, 13.018], [6.66, 8.115, 12.974], [10.344, 1.633, 14.439], [1.71, 8.686, 15.541], [6.164, 7.019, 19.01], [8.808, 0.311, 15.983], [3.046, 3.463, 12.487], [4.615, 1.34, 17.674], [4.416, 3.195, 18.932], [8.164, 1.218, 14.197], [0.698, 3.332, 15.548], [6.166, 3.709, 14.985], [9.887, 4.967, 15.644], [3.291, 9.734, 12.365], [9.155, 4.172, 11.251], [6.107, 1.543, 15.034], [3.39, 10.072, 16.092]]}, "run_times": ["melt and quench of 2 cells with the learned potential PET-MAD, 64 runs (164 atoms): 4,088 to 6,541 s each on 4 vCPUs (AMD EPYC).", "r²SCAN relaxation in VASP, 127 runs (164 atoms): 902 to 9,894 s each on 16 vCPUs (AMD EPYC, Intel Xeon).", "HSE06 single point in VASP, 4 runs (164 atoms): 1,234 to 2,274 s each on 16 vCPUs (AMD EPYC).", "r²SCAN relaxation in VASP, with no result as it passed its time limit: 24,004 s on 16 vCPUs (AMD EPYC)."]}